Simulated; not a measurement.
{"formula": "K2MnSnTe4", "space_group": "I-42m", "property": "Bader charges", "method": {"name": "r²SCAN+rVV10, with Bader's analysis of the density", "program": "our DFT code", "known_error": "In our tests on over 100 crystals, our DFT code's and VASP's mean charges of an element differed by 0.01 e in the median, and by about 0.3 e at most, in perchlorates, where our DFT code's match a calculation with all the electrons."}, "notes": ["A Bader charge is not an oxidation state: in a salt it's usually smaller, and in an alloy it also counts how the atoms share the space.", "Our own script averages the atoms' charges, and gives any maximum of the density on a bond between two like atoms of a non-metal or metalloid to those atoms.", "The values leave out spin–orbit coupling.", "The remaining notes are on the crystal's structure and ground state.", "Without a U, the gap in r²SCAN+rVV10 of a compound with moments on an open d shell can be several times too narrow.", "With spin–orbit coupling a gap in r²SCAN+rVV10 is usually too narrow, so it needn't be nearer the real one than the gap without.", "r²SCAN+rVV10 can choose the wrong magnetic order, or give one to a crystal that really has none."], "values": {"mean_charges_e": {"K": 0.8, "Mn": 0.97, "Sn": 0.79, "Te": -0.84}, "mean_basin_volumes_Å3": {"K": 21.5, "Mn": 16.8, "Sn": 24.0, "Te": 45.4}}, "structure": {"cell": {"a": 8.593, "c": 7.195}, "sites": [["K", "4c", 0, 0.5, 0], ["Mn", "2a", 0, 0, 0], ["Sn", "2b", 0, 0, 0.5], ["Te", "8i", 0.1743, 0.1743, 0.2512]], "relaxed_in": "r²SCAN+rVV10", "starting_structure": "a calculated one, made by putting other elements into a structure from the Materials Project or the Crystallography Open Database and relaxing it with the learned potential PET-OMat"}, "ground_state": {"method": "r²SCAN+rVV10", "program": "our DFT code", "energy_above_hull_meV_per_atom": 0, "magnetic_order": "antiferromagnetic"}, "run_times": {"this_property": ["Our DFT code, r²SCAN+rVV10 single point with Bader charges (16 atoms, 108 k-points, spin-polarised): 76 s on 16 vCPUs (Intel Xeon)."]}}